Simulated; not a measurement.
{"material": "amorphous Ge₃₉Sn₈Te₅₃", "family": "infrared chalcogenide glasses", "design": {"base": "Te", "second": "Ge", "second_percent": 39, "third": "Sn", "third_percent": 8, "fourth": null, "fourth_percent": 0}, "nominal_atomic_percent": {"Ge": 39.0, "Sn": 8.0, "Te": 53.0}, "method": "One cell of this glass, which learned potentials quenched from the melt and DFT then relaxed. One cell's values scatter about the glass's. The melts were cooled under a load, which was chosen to bring six trial glasses near their measured densities. So fast a quench leaves more disorder than a real glass has, and the composition may really crystallise or unmix. VASP then calculated the cells in r²SCAN+rVV10 at one k-point, without spin. A learned potential proposes how the ions follow a strain or a field, and directions in which it slides are pinned. That can leave one cell's modulus a fifth too high. The moduli are Voigt's averages, an upper bound. Neighbours are counted within 0.4 Å of the sum of their covalent radii but not across four-membered rings, and their means are over the atoms. The mean bond length averages each kind of bond's median. The formation energy is from the elements' crystals and molecules, with no correction. The electrons' responses are plain r²SCAN's. The spectrum is of independent electrons on a finer mesh, with the empty bands raised by HSE06's shift. Tauc's line is fitted where α is 100,000 to 400,000 per cm. The index is at 1550 nm, from that spectrum alone. The index leaves out the defects' absorption, below the Tauc gap or under 0.25 eV in r²SCAN. A nearly gapless cell's index can be a fifth from the others'.", "check_against_measurements": {"summary": "Against measurements on chalcogenide films and glasses, this method's mean error, and its root-mean-square error in a change, were: density 3% low and 4% (32 cases, and 1 with no value); Young's modulus 14% low and 20% (32 cases); index 7% high and 11% (18 cases); dielectric constant κ 4% high and 24% (8 cases, and 2 with no value); Tauc gap 22% low and 29% (27 cases). Over amorphous materials of all sorts, they were 1% high and 2% for 50 bond lengths, and 1% high and 13% for 53 coordination numbers. Between like materials the Tauc gap did no better than predicting no change. There were too few cases to judge dielectric constant κ. No formation energy or thermal conductivity was compared.", "properties": {"density": {"bar": "met", "least_change_taken_as_resolved": "10%"}, "Young's modulus": {"bar": "missed, with an error in a change of 20%, against a bar of 13% and 44% for predicting no change", "least_change_taken_as_resolved": "22%"}, "refractive index": {"bar": "missed, with an error in a change of 11%, against a bar of 3.5% and 22% for predicting no change", "least_change_taken_as_resolved": "13%"}, "mean bond length": {"bar": "missed, with an error in a change of 2.7% among films, against a bar of 2% and 22% for predicting no change", "least_change_taken_as_resolved": "4%"}, "mean coordination number": {"bar": "missed, with an error in a change of 13% (15% among films), against a bar of 10% and 69% for predicting no change", "least_change_taken_as_resolved": "17%"}}, "failed": {"Tauc gap, between like materials": "an error in a change of 29%, against a bar of 9% and 24% for predicting no change"}}, "atoms_in_the_cell": {"Ge": 39, "Sn": 8, "Te": 53}, "density_g_per_cm3": 5.671, "youngs_modulus_gpa": 31.804, "mean_coordination": 2.9, "mean_bond_length_angstrom": 2.741, "formation_energy_ev_per_atom": 0.015, "refractive_index": 4.793, "tauc_gap_ev": 0.318, "bulk_modulus_gpa": 24.176, "shear_modulus_gpa": 12.416, "hse06_gap_between_levels_at_gamma_ev": 0.333, "failures": ["It gave no response to a field. Its gap in r²SCAN is under 0.25 eV, which is too narrow for a finite field."], "structure_from_the_learned_potential": {"cubic_cell_side_angstrom": 14.533, "positions_angstrom": {"Ge": [[3.984, 8.206, 5.664], [6.901, 5.011, 4.66], [10.99, 10.242, 3.148], [14.266, 2.828, 12.12], [6.771, 9.376, 3.557], [7.025, 5.995, 13.573], [9.214, 13.257, 4.422], [4.525, 0.428, 2.553], [10.755, 11.485, 10.899], [7.728, 8.177, 10.557], [12.498, 5.902, 11.054], [2.599, 3.45, 9.18], [13.178, 2.865, 1.412], [6.484, 3.748, 2.309], [12.812, 11.18, 7.741], [7.485, 1.509, 6.512], [10.935, 9.276, 9.827], [9.342, 9.712, 13.914], [6.591, 4.336, 8.998], [4.343, 11.196, 11.415], [3.075, 9.419, 2.058], [5.059, 2.208, 13.841], [8.433, 12.272, 10.64], [13.618, 7.084, 3.908], [1.65, 6.478, 12.085], [8.974, 7.084, 1.842], [13.28, 5.293, 0.419], [1.325, 9.961, 13.435], [10.899, 12.975, 0.321], [11.159, 0.787, 13.974], [5.472, 7.361, 11.489], [8.661, 11.127, 3.316], [2.178, 13.623, 13.643], [7.635, 12.338, 8.2], [3.891, 6.601, 7.653], [11.162, 4.726, 9.256], [12.696, 7.664, 9.043], [13.245, 3.811, 5.348], [3.986, 11.801, 4.776]], "Sn": [[2.201, 5.049, 2.96], [3.409, 0.421, 6.129], [0.555, 0.37, 8.921], [1.677, 8.718, 10.274], [11.398, 14.507, 7.318], [10.545, 1.524, 11.016], [5.375, 0.637, 11.228], [11.638, 0.228, 4.033]], "Te": [[3.578, 8.665, 13.723], [6.591, 6.343, 7.341], [6.732, 13.997, 5.077], [0.489, 7.441, 1.778], [14.235, 12.809, 6.194], [11.294, 6.317, 7.228], [2.159, 12.694, 7.764], [12.407, 13.196, 9.849], [8.814, 4.116, 10.435], [1.339, 2.306, 6.899], [4.518, 6.995, 3.378], [7.196, 10.395, 11.984], [8.457, 12.06, 0.849], [10.66, 1.926, 1.852], [8.721, 0.425, 8.548], [7.052, 8.304, 0.559], [11.883, 5.23, 3.362], [8.973, 3.298, 5.458], [8.244, 14.251, 12.296], [2.257, 13.751, 3.762], [2.333, 1.417, 11.032], [1.11, 4.372, 13.914], [5.086, 11.308, 2.338], [2.085, 9.851, 4.8], [7.011, 1.444, 1.007], [14.472, 2.099, 3.542], [1.462, 11.473, 11.258], [4.433, 8.749, 9.258], [11.94, 11.178, 13.213], [10.164, 11.806, 6.453], [8.739, 9.266, 8.377], [4.987, 12.885, 9.272], [6.018, 9.864, 6.085], [0.124, 8.997, 7.853], [4.868, 4.802, 10.901], [13.83, 0.838, 14.235], [4.428, 2.77, 3.949], [4.79, 13.097, 13.348], [11.184, 8.422, 1.231], [12.435, 2.51, 8.729], [1.345, 11.595, 0.942], [0.708, 5.773, 5.523], [2.846, 1.341, 0.649], [8.678, 7.109, 4.392], [11.715, 3.895, 12.806], [9.017, 4.875, 0.569], [13.999, 8.079, 12.689], [5.379, 2.295, 7.911], [0.444, 5.118, 9.953], [4.909, 4.782, 0.328], [12.374, 9.147, 5.072], [10.085, 7.652, 11.801], [12.482, 12.373, 2.404]]}}, "structure_relaxed_by_dft": {"cubic_cell_side_angstrom": 14.562, "positions_angstrom": {"Ge": [[3.992, 8.258, 5.618], [6.874, 5.139, 4.629], [11.097, 10.279, 3.189], [14.311, 2.68, 12.28], [6.811, 9.446, 3.553], [7.028, 6.092, 13.65], [9.376, 13.269, 4.531], [4.504, 0.352, 2.407], [10.761, 11.584, 10.977], [7.874, 8.034, 10.758], [12.454, 5.713, 10.871], [2.642, 3.438, 9.224], [12.831, 3.628, 1.863], [6.577, 3.653, 2.279], [12.766, 11.352, 7.888], [7.44, 1.469, 6.443], [11.001, 9.34, 9.967], [9.379, 9.752, 14.056], [6.633, 4.285, 8.776], [4.412, 11.101, 11.615], [3.055, 9.511, 2.046], [5.025, 2.297, 13.814], [8.384, 12.246, 10.676], [13.584, 6.937, 3.987], [1.753, 6.38, 12.148], [9.05, 7.079, 1.913], [13.303, 5.554, 0.105], [1.368, 9.981, 13.411], [10.923, 13.094, 0.373], [11.224, 0.878, 14.01], [5.541, 7.215, 11.507], [8.77, 11.15, 3.399], [2.051, 13.578, 13.589], [7.568, 12.357, 8.254], [3.884, 6.673, 7.629], [11.064, 4.723, 9.068], [12.768, 7.739, 9.102], [13.746, 3.63, 5.567], [3.944, 11.831, 4.849]], "Sn": [[2.214, 4.904, 2.937], [3.442, 0.275, 6.029], [0.4, 0.492, 8.796], [1.833, 8.641, 10.205], [11.186, 14.528, 7.352], [10.548, 1.418, 11.053], [5.302, 0.467, 11.408], [11.675, 0.308, 4.131]], "Te": [[3.716, 8.897, 13.759], [6.588, 6.428, 7.221], [6.861, 14.024, 4.879], [0.38, 7.221, 1.81], [14.172, 12.851, 6.135], [11.386, 6.502, 7.202], [1.939, 12.738, 7.715], [12.386, 13.414, 9.952], [8.785, 4.176, 10.346], [1.471, 2.35, 6.813], [4.516, 7.065, 3.331], [7.215, 10.357, 12.094], [8.509, 12.113, 0.937], [10.665, 1.93, 1.893], [8.566, 0.414, 8.603], [7.083, 8.331, 0.675], [11.684, 5.108, 3.781], [8.955, 3.311, 5.525], [8.091, 14.271, 12.308], [2.188, 13.822, 3.679], [2.182, 1.376, 10.976], [1.084, 4.368, 14.019], [5.045, 11.353, 2.395], [2.017, 9.859, 4.813], [7.026, 1.431, 0.805], [0.106, 2.387, 3.28], [1.545, 11.413, 11.218], [4.617, 8.795, 9.241], [11.899, 11.223, 13.301], [10.249, 11.645, 6.551], [8.773, 9.14, 8.553], [5.021, 12.839, 9.447], [6.037, 9.94, 6.069], [0.155, 9.044, 7.873], [5.029, 4.667, 10.806], [13.839, 0.776, 14.194], [4.49, 2.694, 3.864], [4.717, 13.006, 13.519], [11.251, 8.459, 1.249], [12.316, 2.502, 8.615], [1.196, 11.573, 0.899], [0.864, 5.854, 5.554], [2.778, 1.286, 0.526], [8.698, 7.207, 4.494], [11.762, 3.854, 12.697], [9.119, 4.939, 0.474], [14.177, 8.082, 12.57], [5.319, 2.216, 7.834], [0.532, 5.227, 9.935], [4.907, 4.839, 0.378], [12.528, 9.137, 5.079], [10.288, 7.674, 11.99], [12.501, 12.509, 2.451]]}}, "run_times": ["melt and quench on a learned NEP in LAMMPS, and an anneal on PET-MAD-S 1.6, 6 runs (100 atoms): 862 to 1,307 s each on 4 vCPUs (AMD EPYC, Intel Xeon).", "r²SCAN+rVV10 relaxation in VASP, 6 runs (100 atoms): 350 to 1,597 s each on 16 vCPUs (AMD EPYC, Intel Xeon).", "a step, with no result, 4 runs: 56 to 72 s each on 16 vCPUs (Intel Xeon).", "r²SCAN+rVV10 elastic constants in VASP, 6 runs (100 atoms): 606 to 1,033 s each on 16 vCPUs (AMD EPYC, Intel Xeon).", "HSE06 levels in VASP, 4 runs (100 atoms): 178 to 338 s each on 16 vCPUs (AMD EPYC, Intel Xeon).", "r²SCAN optical spectrum in VASP, 4 runs (100 atoms): 369 to 575 s each on 16 vCPUs (AMD EPYC, Intel Xeon)."]}